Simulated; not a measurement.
{"formula": "PbO2", "space_group": "Pa-3", "property": "phonon-limited electrical resistivity", "method": {"name": "An attempt at harmonic phonons and their coupling to the electrons by linear response in r²SCAN, without spin–orbit coupling, and then at the Boltzmann equation, whose result our own script scales to the converged plasma energy", "program": "dft"}, "notes": ["The DFT code relaxed the crystal again in r²SCAN, where its volume is the same. Linear response gave its harmonic phonons and their coupling to the electrons, on a mesh that stands for a supercell 16 Å wide. The electrons' smearing of 0.4 eV, with which the phonons were calculated, can hide a weak charge-density wave. For the sums over the Fermi surface, the phonons and their coupling were interpolated onto a much denser mesh.", "Spin–orbit coupling is left out, which may matter with Pb."], "caution": "Some of these results are doubtful; see the notes after them.", "values": {"resistivity_300K_microohm_cm": null}, "structure": {"cell": {"a": 5.367}, "sites": [["Pb", "4a", 0, 0, 0], ["O", "8c", 0.3369, 0.3369, 0.3369]], "relaxed_in": "r²SCAN", "starting_structure": "a calculated one from the Materials Cloud three-dimensional crystals database, as copied in the data set Massive Atomic Diversity"}, "ground_state": {"method": "r²SCAN", "program": "dft", "energy_above_hull_meV_per_atom": 35, "magnetic_order": "none"}, "notes_on_the_results": {"notes": ["No value is given. It is a semimetal or a poor metal, with a plasma energy of 0.4 eV in r²SCAN, whose few carriers depend too much on the functional and the mesh.", "Its Fermi surface has features that are too fine for the mesh. The run's numbers follow all the same. They may be far off.", "By the Boltzmann equation, phonons give a perfect crystal 52.0 μΩ cm at 300 K.", "Carriers, in r²SCAN: a plasma energy of 0.36 eV, 0.05 states per eV per atom at the Fermi level, and a root mean square speed of 0.12 × 10⁶ m/s.", "Scattering: λ = 0.05, and λ_tr = 0.06 with each collision counted by how much it turns the current. Half of λ_tr comes from phonons under 18.5 meV. The lifetime, by Drude's formula, is 713 fs.", "In μΩ cm, the resistivity is 1207 λ_tr over the square of the plasma energy in eV, times 0.92 for how fully 300 K excites the phonons, and times 0.10 for the rest: the current favours the states that scatter least, and the bands change within kT of the Fermi level. With only the temperature and the phonons' excitation changed, as in Ziman's formula, it rises by 0.385% per K at 300 K, and falls to 7.8 μΩ cm at 77 K, where that formula errs high. Half of the resistivity at 77 K comes from phonons under 15.2 meV.", "The mean free path, weighted by the current, is 178 nm. A square wire 8 nm wide along an edge of the cubic cell would have 924 μΩ cm, if its walls scatter every electron diffusely. Wires in other directions may differ: in our two tests on cubic metals, they gave up to 7% more in NiAl, and about twice as much in ReO₃.", "By Drude's formula, the resistivity is scaled from the plasma energy on the Fermi surface's mesh to the converged one. The mean free path isn't scaled, and its change with the mesh isn't given. With an eighth of the points on the mesh for the Fermi surface, the resistivity comes out 133% higher, and the wire's differs by 23%. That is usually mostly the coarser mesh's own error, and no error bar. The density of states on the mesh for the Fermi surface is 109% above the converged one, so λ is probably about as much too high. The figure that is given for the states at the Fermi level is the converged one, and not the mesh's. The phonons' own mesh wasn't refined. The phonons were calculated directly at none of the wavevectors that would double the primitive cell, so an instability there could be missed. The usual correction of the interpolated phonons, from the Fermi surface's mesh, couldn't be had, so they are interpolated plainly, which can put λ a fifth or more off.", "The remaining notes are on the crystal's structure and ground state.", "The crystal lies 35 meV per atom above another structure of this formula, a measured one (COD 9014175) in space group P4_2/mnm.", "The ground state's bands, in r²SCAN, touch or overlap only slightly, and that functional can close a real gap."], "on_the_method": {"known_error": "In our tests it gave 0.35 to 1.6 times the measured resistivities of 37 compounds, and typically 0.85 times. Those runs had passed the checks that this one failed."}}, "run_times": {"this_property": ["r²SCAN single point, 2 runs (12 atoms): 6 s (54 k-points) and 9 s (9×9×9 k-mesh) on 4 vCPUs (AMD EPYC).", "r²SCAN relaxation (12 atoms, 250 k-points, 2 steps): 9 s on 4 vCPUs (AMD EPYC).", "r²SCAN DFPT electron–phonon coupling with its ground state, Boltzmann resistivity and Eliashberg equations (12 atoms, 6×6×6 k-mesh, 3×3×3 q-mesh, 16×16×16 fine k- and q-mesh): 54 min on 60 vCPUs (Intel Xeon).", "Together these used 54 vCPU-hours."]}}